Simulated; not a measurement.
{"formula": "Zr2Mn3Ga", "space_group": "R-3m", "property": "magnetic ground state among collinear orders", "method": {"name": "r²SCAN", "program": "dft", "known_error": "On metals of V to Ni other than oxides and halides in our tests, it told rightly whether a magnet has a net moment or is an antiferromagnet in 82 of 96, made strong magnets' net moments 14% too large on average, and gave moments to 13 of 22 that have no magnetic order. Its competing phases and elements may have used any of our builds. Put on one zero, their energies agreed within 0.13 meV per atom in nine of ten, but about one magnetic run in fifty ended in another state."}, "notes": ["The moments are spins alone, and a site's is that within a sphere whose radius is about 0.4 of its atom's shortest bond.", "Plain r²SCAN's moments in the antiferromagnetic metals that we tested were about right where the measured ones are large, but 1 to 2 μB too high where those are about 2 μB or less. Plain r²SCAN also gives moments, small or large, to many metals that have no magnetic order.", "r²SCAN's large moments on Mn made several metals' volumes over 5% too large in our tests."], "caution": "Some of these results are doubtful; see the notes after them.", "structure": {"cell": {"a": 5.227, "c": 12.796}, "sites": [["Zr", "6c", 0, 0, 0.3793], ["Mn", "9d", 0.5, 0, 0.5], ["Ga", "3a", 0, 0, 0]], "relaxed_in": "r²SCAN", "starting_structure": "a calculated one from the Alexandria database"}, "values": {"magnetic_order": "antiferromagnetic", "kind_of_order_is_decided_in_this_method": true, "net_moment_μB_per_formula_unit": 0.0, "site_moments_μB": {"Zr": [0.18, -0.18], "Mn": [3.46, -3.46, 3.34, -3.34]}, "list_of_orders": [{"order": "the ground state's order (spins opposed in 2/3 of the Mn–Mn pairs at 2.67 Å, 1/3 at 4.50 Å and 2/3 at 4.62 Å)", "energy_meV_per_magnetic_atom": -5.9}, {"order": "parallel spins on Mn with Zr opposed", "energy_meV_per_magnetic_atom": 0}, {"order": "spins opposed in 2/3 of the Mn–Mn pairs at 2.67 Å, 2/3 at 4.50 Å and 1/3 at 4.62 Å", "energy_meV_per_magnetic_atom": 9.0}, {"order": "spins opposed in 2/3 of the Mn–Mn pairs at 2.67 Å, 2/3 at 4.50 Å and 2/3 at 4.62 Å", "energy_meV_per_magnetic_atom": 24}]}, "ground_state": {"method": "r²SCAN", "program": "dft", "energy_above_hull_meV_per_atom": 23}, "notes_on_the_results": {"notes": ["By their coarse meshes of k-points, the list's energies can be several meV off.", "Another structure of this formula, one built by analogy with a form of Zr₂Fe₃Ga, in space group P6_3/mmc, lies 18 meV per atom below the crystal.", "Spins are opposed in 2/3 of the Mn–Mn pairs at 2.61 Å.", "This is the lowest state found from nine collinear starts. The list's distances and energies, per Mn, are from rougher runs with fewer k-points, on the structure relaxed from parallel spins. With the two compared states relaxed and with the full k-points, this state lies 55 meV per Mn below the state whose large Mn spins are parallel. The list leaves out further states, from +38 up.", "By our own fit to the orders' energies, the couplings compete. So a non-collinear order, which this search leaves out, is likely to be lower.", "In its magnetic order, a distortion strains the crystal by up to 1.9% and shifts atoms by up to 0.02 Å, which is averaged out in the structure that is given."]}}